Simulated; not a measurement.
{"formula": "Ca4Bi6O13", "space_group": "Amm2", "property": "Seebeck coefficient against doping and temperature", "of": {"carriers": "holes"}, "method": {"name": "Boltzmann equation at a constant relaxation time, on HSE06's bands with spin–orbit coupling, as our own script fitted them to its levels and r²SCAN's", "program": "The DFT code and BoltzTraP2 26.3.1", "known_error": "In our only tests with gaps over 1 eV in r²SCAN, on three oxides and TiCoSb, whose gaps reach 2.2 eV, it fell short of all 14 measured coefficients, typically by a third."}, "notes": ["BoltzTraP2 interpolated the bands from 669 k-points that symmetry leaves distinct, and misses further points near the edges by about 2 meV.", "Each mass is that of one parabolic band with as many holes and the same conductivity or Seebeck coefficient.", "The values without an axis are for grains of all orientations side by side.", "While one sign of carrier conducts, the coefficient depends on how the relaxation time changes with energy, and not on its length. The second set of values has scattering in proportion to the density of states, which in doped crystals missed measurements by more, nearly always falling short, and sometimes had the wrong sign.", "Doping only moves the Fermi level in the static crystal's bands, which is crude at 10²¹ per cm³. Phonon drag and polarons are left out, and whether the crystal can be so doped or so heated isn't calculated.", "The remaining notes are on the crystal's structure and ground state.", "With spin–orbit coupling a gap in r²SCAN is usually too narrow, so it needn't be nearer the real one than the gap without."], "caution": "Some of these results are doubtful; see the notes after them.", "values": {"net_doping_per_cm3": [1e+18, 1e+19, 1e+20, 1e+21], "seebeck_coefficient_microvolt_per_K": {"300 K": [671, 474, 286, 112], "600 K": [754, 555, 358, 164], "900 K": [793, 595, 397, 201]}, "seebeck_coefficient_with_scattering_by_density_of_states_microvolt_per_K": {"300 K": [531, 334, 150, 43], "600 K": [670, 472, 277, 111], "900 K": [742, 544, 347, 167]}, "seebeck_coefficient_by_axis_microvolt_per_K": {"a": {"300 K": [657, 460, 271, 101], "600 K": [791, 593, 397, 222], "900 K": [866, 668, 470, 282]}, "b": {"300 K": [678, 481, 291, 112], "600 K": [747, 548, 350, 152], "900 K": [776, 578, 379, 179]}, "c": {"300 K": [660, 463, 277, 120], "600 K": [751, 553, 356, 162], "900 K": [784, 586, 387, 189]}}, "conductivity_over_relaxation_time_1e18_per_ohm_m_s": {"300 K": [0.014, 0.14, 1.3, 10], "600 K": [0.0084, 0.084, 0.82, 7.0], "900 K": [0.0063, 0.063, 0.62, 5.6]}, "conductivity_over_relaxation_time_by_axis_1e18_per_ohm_m_s": {"a": {"300 K": [0.0053, 0.053, 0.49, 3.4], "600 K": [0.0033, 0.033, 0.33, 2.9], "900 K": [0.0033, 0.033, 0.33, 3.2]}, "b": {"300 K": [0.028, 0.27, 2.6, 21], "600 K": [0.017, 0.17, 1.6, 14], "900 K": [0.012, 0.12, 1.2, 10]}, "c": {"300 K": [0.0086, 0.086, 0.8, 5.9], "600 K": [0.0051, 0.051, 0.5, 4.2], "900 K": [0.0037, 0.037, 0.37, 3.3]}}, "fermi_level_below_the_valence_band_top_eV": {"300 K": [-0.12, -0.06, 0.0, 0.08], "600 K": [-0.33, -0.21, -0.09, 0.04], "900 K": [-0.56, -0.38, -0.2, -0.01]}, "conductivity_mass_in_electron_masses": {"300 K": [2.0, 2.0, 2.1, 2.8], "600 K": [3.4, 3.4, 3.4, 4.0], "900 K": [4.5, 4.5, 4.5, 5.0]}, "seebeck_mass_in_electron_masses": {"300 K": [4.0, 4.0, 4.2, 4.1], "600 K": [3.7, 3.7, 3.7, 3.5], "900 K": [3.4, 3.4, 3.4, 3.2]}, "highest_power_factor_over_relaxation_time_1e10_W_per_m_K2_s": {"300 K": 16, "600 K": 19, "900 K": 23}, "doping_at_that_power_factor_per_cm3": {"300 K": 5e+20, "600 K": 7e+20, "900 K": 1e+21}, "seebeck_coefficient_at_that_power_factor_microvolt_per_K": {"300 K": 171, "600 K": 189, "900 K": 201}, "gap_of_these_bands_eV": 2.79}, "structure": {"cell": {"a": 7.229, "b": 17.473, "c": 5.935}, "sites": [["Ca", "8f", 0.2469, 0.2147, 0], ["Bi", "4c", 0.2723, 0, 0.0707], ["Bi", "4d", 0, 0.1118, 0.5495], ["Bi", "4e", 0.5, 0.1136, 0.558], ["O", "2a", 0, 0, 0.168], ["O", "4d", 0, 0.217, 0.7156], ["O", "4e", 0.5, 0.2203, 0.706], ["O", "8f", 0.2433, 0.1536, 0.3559], ["O", "8f", 0.267, 0.0895, 0.8401]], "relaxed_in": "r²SCAN", "starting_structure": "a calculated one from the Materials Project"}, "ground_state": {"method": "r²SCAN", "program": "dft", "energy_above_hull_meV_per_atom": 4, "magnetic_order": "none"}, "notes_on_the_results": {"notes": ["The bands are r²SCAN's, corrected by a fit to HSE06's own levels at 48 k-points. Near the edges the fit misses a point that is left out of it by about 11 meV, on average.", "The bands have a gap of 2.79 eV, against a gap of 2.15 eV in r²SCAN with spin–orbit coupling.", "Within 0.3 eV of their top, the valence bands have maxima at Γ (one valley), at a point near k = (0.22, 0.99, 0.26) (2 valleys, 0.05 eV lower), at a point near k = (0.5, 0.44, 0.28) (2 valleys, in one spin–orbit branch, 0.17 eV lower), at a point near k = (0.5, 0.21, 0.33) (2 valleys, in one spin–orbit branch, 0.18 eV lower) and further off at other points. Here k is in the reciprocal axes of the conventional cell. Near the valence band's top the fit misses one of HSE06's own levels by 41 meV, so a valley there may be only the fit's, and the holes' masses and coefficients may be well off. Valleys with a barrier of under 15 meV between them count as one. Where the coupling parts the spins, a valley that is named for a point may lie beside it.", "The highest power factor is sought among the dopings of 10¹⁷ to 10²¹ per cm³ that give the coefficient the carriers' own sign, and leave the Fermi level within 0.5 eV of the gap. At 900 K it is still rising at one of those limits.", "The remaining notes are on the crystal's structure and ground state.", "The crystal's relaxation began in space group Pm with 23 atoms in the primitive cell, and ended within 0.03 Å of the higher symmetry of space group Amm2.", "Without spin–orbit coupling, a wide gap in r²SCAN of an oxide of Bi is typically within about 10% of the measured edge of absorption."]}, "run_times": {"this_property": ["r²SCAN+SOC single point with band energies, 15 runs (23 atoms, 24 k-points): from 31 s (bands at 7 k-points) to 2.2 min (bands at 64 k-points) on 16 vCPUs (AMD EPYC), summing to 21 min.", "Gaussian-process model of a hybrid's correction to the bands, 4 runs: 6 to 10 s each on 4 vCPUs (AMD EPYC), summing to 32 s.", "HSE06+SOC single point with band energies, 6 runs (23 atoms, 12 k-points, light settings): from 2.3 min (bands at 6 k-points) to 3.3 min (bands at 9 k-points) on 32 vCPUs (AMD EPYC), summing to 16 min.", "BoltzTraP2, band interpolation and Boltzmann transport (23 atoms, 18 bands, 669 irreducible k-points): 39 s on 4 vCPUs (AMD EPYC).", "BoltzTraP2, band interpolation and search for valleys (23 atoms, 18 bands, 669 irreducible k-points): 28 s on 4 vCPUs (AMD EPYC).", "Together these used 14 vCPU-hours."]}}